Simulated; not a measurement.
{"formula": "Sc6WO12", "space_group": "R-3", "property": "spin–orbit splittings at the band edges", "method": {"name": "r²SCAN with spin–orbit coupling", "program": "dft", "known_error": "In our tests on 11 semiconductors with no atom heavier than tellurium, r²SCAN's split-off energies were typically 5% under the measured ones (in Carrier and Wei, arXiv:cond-mat/0403409), while its gaps are usually too narrow, and its spin splittings have had only one test against measurement (Sakano et al., arXiv:1205.3005)."}, "notes": ["The bands, and so the gap, were made self-consistent with spin–orbit coupling, with no atom moved.", "The crystal has an inversion, which with time reversal keeps every level twofold, so no band's spins are split.", "Coordinates of k are in the reciprocal axes of the conventional cell.", "The remaining notes are on the crystal's structure and ground state.", "In a wide-gap oxide of Ti, V, Nb, Ta, Mo or W, the gap in r²SCAN is typically 0 to 15% below the measured edge of absorption, by our tests."], "structure": {"cell": {"a": 9.242, "c": 8.728}, "sites": [["Sc", "18f", 0.0331, 0.2498, 0.639], ["W", "3a", 0, 0, 0], ["O", "18f", 0.0243, 0.1847, 0.8796], ["O", "18f", 0.0242, 0.2169, 0.3945]], "relaxed_in": "r²SCAN", "starting_structure": "a calculated one from the Materials Cloud three-dimensional crystals database, as copied in the data set Massive Atomic Diversity"}, "values": {"r²SCAN_gap_without_the_coupling_eV": 3.63, "r²SCAN_gap_with_the_coupling_eV": 3.56, "valence_top_at": "Γ", "conduction_bottom_at": "near k = (0, 0, 1)", "valence_spin_splitting_meV": 0, "valence_spin_splitting_coefficient_α_eV_Å": 0, "conduction_spin_splitting_meV": 0, "conduction_spin_splitting_coefficient_α_eV_Å": 0}, "ground_state": {"method": "r²SCAN", "program": "dft", "energy_above_hull_meV_per_atom": 0, "magnetic_order": "none"}, "notes_on_the_results": {"notes": ["Without the coupling, the valence edge at Γ has three levels within 232 meV. With it, the second pair of levels there lies 213 meV lower than the first, and the third 254 meV lower. The closest fit to one threefold level has a split-off energy of 56 meV. That doesn't count as a value, since unrelated levels can fit an energy so far under their spread by chance.", "Without the coupling, the conduction edge isn't a threefold level that lies clear of the other bands, so it gets no split-off energy."]}, "run_times": {"this_property": ["r²SCAN+SOC single point with band energies (19 atoms, 54 k-points, with a search for the band edges): 3.5 min on 16 vCPUs (Intel Xeon)."]}}